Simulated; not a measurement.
{"material": "amorphous SiO₂/largely crystalline HfO₂ with an oxide layer of 75% Be and 25% Ca", "family": "dipole layers between amorphous silica and largely crystalline hafnia", "design": {"dopant": "Be", "codopant": "Ca", "share": 25}, "added_cations_1e14_per_cm2": {"Be": 5.44, "Ca": 1.81}, "method": "Learned potentials made this structure. NEP89 quenched the two films, and PET-MAD relaxed them, and then, with every mass set to 25 u, melted the middle of the stack at 5000 K, held it at 3200 K for 4.5 ps, cooled it to 1400 K in 9 ps and then to 100 K, and relaxed it. r²SCAN at 500 eV (PAW, Γ point, dipole correction) then relaxed it for up to 12 steps, towards 0.12 eV/Å. Atoms tagged 0 stayed where the potentials put them, and those tagged 2 moved as one body. The undoped stacks' and crystalline oxides' values were calculated beforehand in the DFT code, with the same PAW files. A threshold shift is the vacuum step of a blank, which is the same stack with a layer of HfO₂, less this stack's.", "check_against_measurements": "This method missed its check: for six elements, differences between mean shifts were 0.32 V off, where 0.25 was allowed and predicting no change gives 0.44. That supports a large change's direction, and not its size. The other quantities are unchecked. No measured shift was compared for Be. No measured shift was compared for Ca.", "limits": "There is no silicon channel, gate metal or fixed charge, and the layer was put at the interface by hand. The potentials have no explicit long-range electrostatics. PET-MAD's energies favour large dipoles more than r²SCAN's do, so it probably exaggerates differences between layers. The slab's free faces can set its gap. The melt's height is fixed by an assumed volume for each oxide, which the added thickness mostly repeats.", "note": "This is one small glass. Its step scatters from glass to glass by 0.6 to 1.2 V, depending on the layer, so only the mean of many is a prediction. A state's shares are as the DFT code divides it among the atoms, and another division would give other shares.", "zero_of_the_shifts": "The blank only adds HfO₂ to HfO₂, which should shift nothing, yet its vacuum step lies 0.26 ± 0.05 V from that of the stack with no layer, for an unknown cause. So the zero of these shifts is unsure by about that much, and those from the blank were mostly more negative than the measured ones. This layer's mean shift is negative from the blank and positive from the stack with no layer, so the calculation doesn't show which way it moves a threshold.", "threshold_shift_of_all_cells_V": {"mean": -0.222, "standard_error": 0.069, "cells": 128, "mean_from_the_stack_with_no_layer": 0.042}, "r2SCAN": {"vacuum_step_hafnia_less_silica_eV": -2.281, "slab_gap_eV": 3.204, "highest_filled_state_shares": {"O": 0.94, "Si": 0.04, "Hf": 0.0, "Be": 0.01, "Ca": 0.01}, "lowest_empty_state_shares": {"O": 0.41, "Si": 0.0, "Hf": 0.59, "Be": 0.0, "Ca": 0.0}, "threshold_shift_V": 0.6, "largest_force_left_eV_per_angstrom": 0.11, "dopants": {"Be": {"effective_coordination_number": 3.06, "oxygen_bond_angstrom": 1.56, "share_of_its_oxygens_on_Si": 0.23, "share_of_its_oxygens_on_Hf": 0.69}, "Ca": {"effective_coordination_number": 4.42, "oxygen_bond_angstrom": 2.306, "share_of_its_oxygens_on_Si": 0.7, "share_of_its_oxygens_on_Hf": 0.4}}, "Si_O_Si_bridges": 39, "oxygens_on_one_Si": 18, "O_O_bonds": 0}, "structure_from_the_learned_potentials": {"cell_angstrom": [10.5, 10.5, 28.0], "elements": "O O Si O O Si O Si Si O O O Si O O O O O O O O O O Si O O O O O Si Si O Si Si O O O O Si O O O O Si Si O Si Si Si O O Si Si O Si O O O Si O O O Si O Si O O Si O O O Si O O Hf O O O Hf O Hf O O O O O O Hf O O Hf O O O O O Hf O Hf O Hf O Hf O Hf Hf O Hf Hf Hf O Hf O O Hf O O Hf O Hf O Hf O O O O O O O O Hf Hf O Hf O O O O Hf O Hf O O O Be O Be Ca O Be Be O O O Be O O O Be Ca", "tags": "1011100100000111101111000110011001011110001000101000001011010010000110101212212112111221121111211222112222122221212121221122122111121112222112121111111111111111", "positions_angstrom": [[2.734, 7.721, 12.586], [4.267, 9.809, 8.769], [3.563, 1.014, 11.63], [9.693, 4.522, 13.578], [10.177, 2.23, 12.757], [1.011, 0.326, 6.722], [6.202, 9.382, 6.848], [6.688, 0.31, 11.903], [4.406, 6.244, 7.19], [1.91, 1.123, 5.62], [3.037, 5.492, 7.581], [6.726, 3.792, 5.161], [10.164, 8.204, 6.609], [1.113, 6.406, 9.974], [7.568, 9.629, 11.179], [2.78, 10.386, 12.5], [8.898, 3.876, 11.096], [7.624, 4.59, 7.579], [2.27, 8.984, 10.315], [6.307, 0.893, 16.292], [3.365, 2.518, 12.064], [2.922, 0.993, 10.123], [8.337, 10.475, 7.839], [10.288, 6.881, 9.15], [7.386, 8.302, 8.887], [1.798, 3.956, 9.277], [5.12, 0.423, 11.552], [5.408, 3.419, 7.442], [9.9, 5.67, 8.144], [1.969, 9.073, 11.94], [2.253, 6.969, 13.982], [10.489, 1.35, 7.427], [3.357, 1.663, 6.147], [1.855, 5.03, 10.486], [8.288, 2.269, 6.507], [0.917, 4.445, 11.66], [3.368, 5.112, 11.045], [8.421, 6.379, 15.613], [7.658, 8.102, 10.455], [9.252, 4.658, 5.657], [2.946, 2.609, 7.428], [0.332, 9.541, 5.996], [0.65, 6.669, 14.068], [2.288, 4.052, 7.756], [7.985, 3.82, 6.189], [8.599, 2.178, 9.143], [7.856, 2.87, 10.391], [4.647, 9.438, 7.228], [2.773, 10.131, 9.298], [0.233, 6.815, 5.974], [1.908, 10.267, 7.946], [6.268, 4.406, 8.432], [8.918, 1.454, 7.745], [4.84, 5.424, 5.824], [2.575, 2.096, 16.483], [10.433, 8.205, 8.223], [0.449, 9.054, 12.303], [6.573, 3.755, 9.866], [7.622, 9.087, 7.502], [9.199, 7.364, 10.348], [4.16, 0.255, 6.375], [5.475, 5.844, 8.399], [10.099, 3.741, 12.188], [4.175, 7.852, 6.981], [10.364, 5.351, 6.612], [8.543, 8.26, 6.449], [1.026, 4.237, 6.755], [4.205, 7.626, 18.021], [3.112, 5.621, 14.025], [4.233, 2.712, 5.231], [7.285, 1.78, 11.448], [5.255, 3.833, 5.846], [6.802, 7.17, 11.383], [6.731, 0.773, 22.779], [6.017, 2.493, 17.791], [6.734, 4.272, 22.789], [1.48, 0.771, 22.78], [8.771, 0.748, 15.288], [2.775, 9.513, 22.41], [1.507, 2.402, 17.742], [8.352, 6.305, 19.229], [9.501, 2.521, 21.02], [5.691, 0.731, 19.03], [8.076, 2.271, 17.608], [3.902, 2.049, 17.49], [9.172, 7.773, 22.832], [6.779, 6.019, 20.827], [6.347, 5.926, 16.381], [5.09, 3.713, 19.156], [6.776, 9.522, 20.822], [3.172, 2.939, 19.154], [10.219, 0.888, 19.141], [10.319, 7.461, 19.219], [6.719, 8.025, 16.536], [6.78, 2.529, 20.825], [0.791, 5.961, 16.812], [9.191, 2.506, 14.461], [1.528, 6.017, 20.827], [2.778, 2.516, 22.413], [6.732, 7.774, 22.781], [6.341, 9.467, 18.124], [7.515, 5.201, 17.961], [8.027, 9.519, 22.406], [4.248, 9.515, 21.02], [0.114, 0.77, 21.306], [8.028, 2.519, 22.41], [0.474, 9.265, 17.217], [8.028, 6.02, 22.412], [2.776, 6.014, 22.415], [0.113, 7.77, 21.306], [3.921, 7.767, 22.837], [2.328, 9.29, 16.589], [3.926, 4.265, 22.839], [7.944, 8.166, 18.91], [5.362, 7.767, 21.31], [7.485, 3.06, 13.944], [4.25, 6.017, 21.027], [9.677, 9.483, 18.625], [1.48, 7.766, 22.782], [0.117, 4.27, 21.31], [5.659, 5.805, 14.577], [1.353, 6.141, 18.613], [9.172, 0.767, 22.831], [9.499, 9.521, 21.014], [5.627, 3.894, 16.352], [3.92, 0.762, 22.833], [1.53, 2.526, 20.826], [5.324, 7.866, 19.18], [10.207, 4.485, 19.13], [2.617, 4.688, 18.874], [10.127, 5.467, 15.339], [5.367, 4.269, 21.314], [8.407, 8.715, 14.398], [9.971, 2.741, 18.111], [2.339, 0.625, 15.903], [4.253, 2.519, 21.026], [1.526, 9.518, 20.823], [9.176, 4.268, 22.833], [5.362, 0.767, 21.307], [5.143, 2.228, 14.18], [4.401, 4.125, 14.674], [1.483, 4.269, 22.788], [2.607, 7.706, 18.341], [9.5, 6.02, 21.023], [3.972, 3.848, 11.768], [8.163, 10.208, 17.607], [8.099, 10.156, 14.375], [4.977, 6.427, 12.367], [4.553, 6.331, 17.194], [6.148, 3.019, 13.231], [7.905, 7.89, 15.523], [5.229, 4.148, 12.641], [2.701, 3.304, 15.471], [6.851, 0.249, 13.56], [6.018, 1.137, 14.751], [9.959, 3.489, 16.134], [4.326, 9.121, 17.291], [2.551, 8.055, 15.159], [7.9, 0.894, 16.616], [9.49, 7.623, 12.776]]}, "structure_after_r2SCAN": {"cell_angstrom": [10.5, 10.5, 28.0], "elements": "O O Si O O Si O Si Si O O O Si O O O O O O O O O O Si O O O O O Si Si O Si Si O O O O Si O O O O Si Si O Si Si Si O O Si Si O Si O O O Si O O O Si O Si O O Si O O O Si O O Hf O O O Hf O Hf O O O O O O Hf O O Hf O O O O O Hf O Hf O Hf O Hf O Hf Hf O Hf Hf Hf O Hf O O Hf O O Hf O Hf O Hf O O O O O O O O Hf Hf O Hf O O O O Hf O Hf O O O Be O Be Ca O Be Be O O O Be O O O Be Ca", "tags": "1011100100000111101111000110011001011110001000101000001011010010000110101212212112111221121111211222112222122221212121221122122111121112222112121111111111111111", "positions_angstrom": [[2.747, 7.796, 12.596], [4.267, 9.809, 8.769], [3.606, 1.051, 11.615], [9.757, 4.56, 13.572], [10.25, 2.264, 12.746], [1.011, 0.326, 6.722], [6.202, 9.382, 6.848], [6.721, 0.337, 11.902], [4.406, 6.244, 7.19], [1.91, 1.123, 5.62], [3.037, 5.492, 7.581], [6.726, 3.792, 5.161], [10.164, 8.204, 6.609], [1.134, 6.422, 9.956], [7.607, 9.666, 11.168], [2.782, 10.461, 12.498], [8.942, 3.887, 11.092], [7.624, 4.59, 7.579], [2.254, 9.043, 10.33], [6.403, 0.956, 16.294], [3.467, 2.563, 12.037], [2.969, 1.027, 10.107], [8.337, 10.475, 7.839], [10.288, 6.881, 9.15], [7.386, 8.302, 8.887], [1.822, 3.963, 9.286], [5.148, 0.406, 11.565], [5.408, 3.419, 7.442], [9.9, 5.67, 8.144], [1.972, 9.145, 11.952], [2.296, 7.011, 13.974], [10.489, 1.35, 7.427], [3.357, 1.663, 6.147], [1.898, 5.059, 10.473], [8.288, 2.269, 6.507], [0.971, 4.489, 11.668], [3.415, 5.152, 11.025], [8.472, 6.422, 15.601], [7.684, 8.131, 10.452], [9.252, 4.658, 5.657], [2.946, 2.609, 7.428], [0.332, 9.541, 5.996], [0.696, 6.709, 14.07], [2.288, 4.052, 7.756], [7.985, 3.82, 6.189], [8.599, 2.178, 9.143], [7.881, 2.895, 10.387], [4.647, 9.438, 7.228], [2.78, 10.16, 9.294], [0.233, 6.815, 5.974], [1.908, 10.267, 7.946], [6.268, 4.406, 8.432], [8.918, 1.454, 7.745], [4.84, 5.424, 5.824], [2.675, 2.136, 16.502], [10.433, 8.205, 8.223], [0.456, 9.114, 12.337], [6.595, 3.778, 9.873], [7.622, 9.087, 7.502], [9.219, 7.38, 10.351], [4.16, 0.255, 6.375], [5.475, 5.844, 8.399], [10.153, 3.774, 12.176], [4.175, 7.852, 6.981], [10.364, 5.351, 6.612], [8.543, 8.26, 6.449], [1.026, 4.237, 6.755], [4.3, 7.696, 18.038], [3.17, 5.671, 14.001], [4.233, 2.712, 5.231], [7.293, 1.818, 11.453], [5.255, 3.833, 5.846], [6.855, 7.214, 11.421], [6.841, 0.854, 22.797], [6.12, 2.559, 17.796], [6.844, 4.353, 22.807], [1.59, 0.852, 22.798], [8.846, 0.79, 15.282], [2.886, 9.594, 22.428], [1.598, 2.457, 17.745], [8.455, 6.366, 19.243], [9.611, 2.602, 21.038], [5.798, 0.799, 19.038], [8.181, 2.316, 17.605], [4.0, 2.107, 17.51], [9.283, 7.854, 22.85], [6.889, 6.1, 20.845], [6.427, 5.963, 16.382], [5.189, 3.784, 19.172], [6.886, 9.604, 20.84], [3.283, 3.01, 19.168], [10.307, 0.96, 19.163], [10.424, 7.53, 19.24], [6.798, 8.083, 16.547], [6.89, 2.61, 20.843], [0.834, 6.017, 16.817], [9.28, 2.539, 14.452], [1.638, 6.098, 20.845], [2.888, 2.598, 22.431], [6.842, 7.855, 22.799], [6.441, 9.528, 18.102], [7.622, 5.254, 17.983], [8.137, 9.6, 22.424], [4.358, 9.596, 21.038], [0.224, 0.852, 21.324], [8.138, 2.6, 22.428], [0.598, 9.335, 17.281], [8.138, 6.1, 22.43], [2.887, 6.095, 22.433], [0.223, 7.85, 21.324], [4.031, 7.848, 22.855], [2.425, 9.325, 16.586], [4.036, 4.346, 22.857], [8.034, 8.22, 18.933], [5.472, 7.848, 21.328], [7.569, 3.083, 13.938], [4.36, 6.098, 21.045], [9.766, 9.556, 18.648], [1.59, 7.847, 22.8], [0.227, 4.351, 21.328], [5.714, 5.874, 14.594], [1.433, 6.197, 18.602], [9.282, 0.848, 22.849], [9.609, 9.602, 21.032], [5.697, 3.952, 16.361], [4.03, 0.842, 22.851], [1.64, 2.608, 20.844], [5.402, 7.962, 19.205], [10.305, 4.554, 19.143], [2.697, 4.746, 18.892], [10.176, 5.511, 15.333], [5.477, 4.35, 21.332], [8.468, 8.762, 14.409], [10.072, 2.816, 18.107], [2.451, 0.665, 15.918], [4.363, 2.6, 21.044], [1.636, 9.599, 20.841], [9.286, 4.349, 22.851], [5.472, 0.848, 21.325], [5.23, 2.287, 14.184], [4.476, 4.18, 14.664], [1.593, 4.35, 22.806], [2.699, 7.761, 18.343], [9.61, 6.101, 21.041], [4.05, 3.903, 11.747], [8.267, 10.265, 17.609], [8.165, 10.202, 14.374], [5.005, 6.49, 12.376], [4.659, 6.383, 17.244], [6.222, 3.067, 13.222], [7.965, 7.935, 15.528], [5.304, 4.212, 12.636], [2.804, 3.339, 15.485], [6.913, 0.282, 13.559], [6.113, 1.199, 14.748], [10.042, 3.542, 16.127], [4.414, 9.181, 17.29], [2.612, 8.063, 15.18], [7.992, 0.953, 16.618], [9.507, 7.656, 12.766]]}, "run_times": ["melt and quench of 2 cells with the learned potential PET-MAD, 64 runs (160 atoms): 3,147 to 11,234 s each on 4 vCPUs (AMD EPYC, Intel Xeon).", "r²SCAN relaxation, 128 runs (160 atoms): 100 to 1,109 s each on 16 vCPUs (AMD EPYC, Intel Xeon).", "HSE06 single point, 4 runs (160 atoms): 388 to 697 s each on 16 vCPUs (AMD EPYC, Intel Xeon)."]}